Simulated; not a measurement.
{"step": "CH3CH(CH2)NC(CH2)NCH(CH3)CH3* → CH3CH(CH3)NC(CH2)NCH(CH2)CH2* + H*", "face": "NiSi(010)", "about": "Part of a network of reactions for the thermal atomic layer deposition of NiSi on itself. The slab was cut from the crystal at rev-vdW-DF2's lattice (a = 5.156, b = 3.364, c = 5.600 Å), and is 6.7 Å thick, with its lowest 40% of atoms held and Ni and Si outermost. In rev-vdW-DF2 its surface energy is 16% above that of the lowest face that was tried, (111), at chemical potentials midway between those of the film's equilibria with its two neighbouring solids. In rev-vdW-DF2's tests of this slab with Cl, CO and an adatom, a finer k-mesh than the energies' moved an energy of adsorption by up to 0.01 eV (0.9%), a wider cell (where the site was the same) by 0.05 eV (3.9%), and more held layers by 0.03 eV (2.3%), where the percentages are of those energies' mean size. Large adsorbates in the wide cell also shift the top atoms sideways, by up to 0.5 Å, which those tests don't cover. ", "method": "Plane-wave PAW DFT in our DFT code. rev-vdW-DF2 made the structures and vibrations, from starts that learned potentials proposed, and r²SCAN+rVV10, optB88-vdW and RPBE are single points on those structures. optB88-vdW is close kin to rev-vdW-DF2, so their agreement shows little, and RPBE has no dispersion, so it binds large fragments too weakly. A star marks what is adsorbed. Each fragment is alone in its cell on a clean face, where a film that grows is crowded and rough. Energies are electronic, with no zero-point energy unless they say so. The slab is Ni60Si60, with its lowest 48 atoms held, in a cell of 1.73 nm² by 25 Å, with a dipole correction. Its k-mesh is 2×2 shifted for structures and 3×3 shifted for energies, which are extrapolated from a Gaussian smearing of 0.2 eV. Each energy had a search for lower electronic states. rev-vdW-DF2's also tested for a magnet, and the other methods have spin only where it found one. Wavenumbers are with the slab held still, so by the reduced mass the stretch of a bond to one of its atoms is too low, by up to about half where that atom is much the lighter. Reactants and products are each at their lowest found, and apart, from runs that aren't among those timed here. Atoms count as bonded within 1.22 times the sum of their covalent radii plus 0.1 Å, and hollows of different stacking aren't told apart.", "search": "The learned potential PET-MAD began 18 scans and 40 guesses with the bonds half made, and refined the lowest, which it also tried at 24 other places. Another learned potential climbed from 32 copies of the lowest tops. DFT tried 3 of the lowest paths, and a lower one may exist. Moves between sites and conformers are taken to be faster than the step. One calculator jumped between all these structures, which is the likely cause of any warning on its trajectory's energy.", "known_errors": ["Against 15 barriers of small molecules on Ru, Rh, Ir and NiAl, derived from measurements (three are those of functionals that match molecular beams, one of them RPBE), the mean absolute error was 0.41 eV (46% of the mean size) in rev-vdW-DF2, 0.50 (55%) in r²SCAN+rVV10, 0.35 (39%) in optB88-vdW and 0.16 (18%) in RPBE. On average rev-vdW-DF2 put the 7 from the gas 0.56 eV (77%) too low, the 5 splittings on the surface 0.29 eV (31%) too low and the 3 recombinations 0.28 eV (22%) too high. In rev-vdW-DF2, 29 differences between them of over 0.2 eV (0.87 on average) were 58% off, and 86% had the right sign. So rev-vdW-DF2 missed our pass mark (0.2 eV and 25%, with differences under 50% off and 85% right in sign). RPBE met it. Trends between faces are barely tested. No measured case had a halogen, a precursor or a large ligand, or was on Mo or a silicide.", "A random 162 steps were searched again on PET-MAD alone, about three times as hard and from another seed. In rev-vdW-DF2 its top was over 0.1 eV lower (about 14% of a typical barrier) in 24, and that much higher in 11. Only 10 of the lower ones were converged saddles that lead to the products, and those were at most 0.5 eV lower.", "As a test of the program alone, VASP made r²SCAN+rVV10 single points on the same structures for 1099 steps of smaller fragments without spin. Its barriers differed from our DFT code's by a mean 0.004 eV (0.6% of their mean size), and by at most 0.03."], "outcome": "The top is a saddle that was converged on DFT's forces, with a negative curvature along its mode. DFT relaxations from its two sides gave the structures before and after it. Those could stop at 0.05 eV/Å, so either may be a shelf and no true minimum.", "top_above_the_reactants_eV": {"rev-vdW-DF2": 1.05, "r²SCAN+rVV10": 1.03, "optB88-vdW": 1.07}, "reaction_energy_eV": {"rev-vdW-DF2": 0.38, "r²SCAN+rVV10": 0.23, "optB88-vdW": 0.37, "signs": "agree"}, "rates": {"about": "By transition-state theory, at kT/h over the highest in free energy of the top and the two sides, with no tunnelling, diffusion or count of equivalent paths. Where two fragments meet, a constant is per site, and is to be multiplied by both coverages. The adsorbate's atoms vibrate harmonically on a rigid slab, with imaginary modes and those under 50 cm⁻¹ raised to that, which understates the entropy of what is loosely bound.", "°C": [200, 300, 400], "forward": {"rev-vdW-DF2_zero_point_change_to_the_top_eV": -0.15, "rev-vdW-DF2_prefactor_over_the_top_at_300_°C_per_s": "3.1e+12", "log10_rate_constant_per_s": {"rev-vdW-DF2": [2.8, 4.5, 5.7], "r²SCAN+rVV10": [3.0, 4.7, 5.9], "optB88-vdW": [2.6, 4.4, 5.6], "RPBE": [-2.3, 0.3, 2.1], "range": [5.3, 4.4, 3.8], "range_without_RPBE": [0.4, 0.3, 0.3]}}, "backward": {"rev-vdW-DF2_zero_point_change_to_the_top_eV": -0.02, "rev-vdW-DF2_prefactor_over_the_top_at_300_°C_per_s": "2.1e+13", "log10_rate_constant_per_s": {"rev-vdW-DF2": [6.4, 7.6, 8.5], "r²SCAN+rVV10": [5.0, 6.5, 7.5], "optB88-vdW": [6.1, 7.4, 8.3], "RPBE": [6.5, 7.7, 8.6], "range": [1.5, 1.2, 1.1], "range_without_RPBE": [1.4, 1.1, 1.0]}}}, "in_rev-vdW-DF2": {"apart": {"CH3CH(CH2)NC(CH2)NCH(CH3)CH3*": "C to 1 Ni; N to 1 Si (×2); C to 1 Si", "CH3CH(CH3)NC(CH2)NCH(CH2)CH2*": "C to 1 Ni (×2); N to 1 Si (×2); C to 1 Si", "H*": "H to 1 Si"}, "along_the_path": {"before": {"eV_against_the_top_on_the_structures_mesh": -0.83, "parting_C11–H14_Å": 1.12, "bonded": "C to 1 Ni; N to 1 Si (×2); C to 1 Si"}, "top": {"eV_against_the_top_on_the_structures_mesh": 0.0, "parting_C11–H14_Å": 1.69, "bonded": "C to 1 Ni (×2); N to 1 Si (×2); C to 1 Si; H to 1 Ni"}, "after": {"eV_against_the_top_on_the_structures_mesh": -0.1, "parting_C11–H14_Å": 2.17, "bonded": "C to 1 Ni (×2); N to 1 Si (×2); C to 1 Si; H to 2 Ni"}}, "at_the_top": {"bonds_to_the_slab_Å": {"C1–Ni(s)": [2.2], "N5–Si(s)": [1.79], "C8–Si(s)": [1.92], "C11–Ni(s)": [2.11], "H14–Ni(s)": [1.54], "N15–Si(s)": [1.75]}, "own_bonds_Å": {"C1–C4": 1.4, "C4–N5": 1.37, "N5–C6": 1.48, "C6–C8": 1.54, "C4–N15": 1.43, "N15–C16": 1.47}, "bader_charge_e": -2.2, "bader_charges_e": {"C1": -0.13, "C4": 0.74, "N5": -1.41, "C6": 0.35, "C8": -0.64, "C11": -0.17, "N15": -1.43, "C16": 0.36, "C18": 0.02, "C22": 0.02}, "work_function_eV": {"clean": 5.02, "with_it": 4.33}, "d_band_centre_of_the_bonded_atoms_when_clean_eV": -1.77, "largest_move_of_a_slab_atom_Å": 0.33, "wavenumbers_cm-1": "779i 48 60 89 154 155 179 225 245 260 265 281 326 340 356 384 408 428 467 492 541 585 612 667 691 703 723 753 818 844 864 897 918 927 965 986 1024 1037 1059 1103 1126 1139 1151 1158 1182 1241 1249 1285 1295 1329 1343 1351 1363 1389 1408 1425 1431 1442 1450 1482 1669 2837 2857 2928 2929 2931 2949 2974 2993 2995 3001 3004 3012 3053 3145", "structure_Å": "C1 0.00 0.00 2.20; H2 -0.49 -0.94 2.46; H3 0.99 0.16 2.62; C4 -0.75 1.12 1.85; N5 -2.10 1.17 1.62; C6 -3.09 0.32 2.32; H7 -2.83 0.37 3.40; C8 -3.09 -1.17 1.92; H9 -4.05 -1.61 2.21; H10 -2.32 -1.72 2.49; C11 -4.46 0.96 2.15; H12 -4.48 2.00 2.50; H13 -5.18 0.40 2.77; H14 -5.58 0.38 1.02; N15 -0.08 2.35 1.57; C16 0.04 3.38 2.62; H17 0.34 4.30 2.08; C18 -1.28 3.66 3.32; H19 -1.63 2.78 3.89; H20 -2.06 3.94 2.60; H21 -1.15 4.49 4.03; C22 1.16 3.04 3.60; H23 0.91 2.14 4.19; H24 2.11 2.86 3.07; H25 1.31 3.87 4.31; Ni(s) 0.63 -0.20 0.10; Si(s) -2.71 1.78 0.05; Si(s) -2.78 -1.67 0.09; Ni(s) -4.97 1.51 0.17; Si(s) 0.70 2.12 0.02"}}, "notes": ["Whatever has over nine atoms other than H is in a wider cell than the rest. Each energy is taken against its own cell's clean slab."], "doubts": ["Some of these results are doubtful; see the notes after them."], "notes_on_the_results": {"doubts": ["CH3CH(CH2)NC(CH2)NCH(CH3)CH3* moves distant atoms of the slab by up to 0.48 Å, so its energy may include a change of the face itself."]}, "run_times": ["a search for a fragment's poses with the learned potential PET-MAD (145 atoms): 1,462 s on 16 vCPUs (AMD EPYC).", "a search for a step's saddles with the learned potential PET-MAD (145 atoms): 1,181 s on 16 vCPUs (AMD EPYC).", "rev-vdW-DF2 search for a saddle and its ends in our DFT code, with the learned potential PET-MAD choosing the steps, 2 runs (145 atoms): 894 to 1,995 s each on 16 vCPUs (AMD EPYC).", "rev-vdW-DF2 relaxation of a slab in our DFT code (120 atoms): 128 s on 16 vCPUs (Intel Xeon).", "rev-vdW-DF2 single point on a slab in our DFT code, with a search for lower electronic states, 3 runs (120 to 145 atoms): 95 to 816 s each on 16 vCPUs (AMD EPYC, Intel Xeon).", "r²SCAN+rVV10 single point on a slab in our DFT code, with a search for lower electronic states, 2 runs (120 to 145 atoms): 472 to 699 s each on 16 vCPUs (Intel Xeon).", "optB88-vdW single point on a slab in our DFT code, with a search for lower electronic states, 2 runs (120 to 145 atoms): 96 to 124 s each on 16 vCPUs (AMD EPYC).", "RPBE single point on a slab in our DFT code, with a search for lower electronic states, 2 runs (120 to 145 atoms): 119 to 214 s each on 16 vCPUs (Intel Xeon).", "searches for saddles and their ends with a learned potential, and not DFT (145 atoms): 25 s on one shared H100.", "rev-vdW-DF2 force constants of an adsorbate by finite differences in our DFT code, 5 runs (145 atoms): 1,069 to 2,820 s each on 16 vCPUs (AMD EPYC, Intel Xeon)."]}